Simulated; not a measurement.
{"formula": "Ca5MgZn4", "space_group": "P4/mmm", "property": "relaxed structure and formation energy", "method": {"name": "r²SCAN", "program": "dft", "known_error": "On alloys and other crystals with few anions or none in our tests, it missed measured formation enthalpies by 0.05 eV per atom and volumes by 1.5% on average. Its competing phases and elements may have used any of our builds. Put on one zero, their energies agreed within 0.13 meV per atom in nine of ten, but about one magnetic run in fifty ended in another state."}, "notes": ["A learned potential took the relaxation's first steps, and DFT finished it. No distortion of lower symmetry was looked for, except any that an order of spins or orbitals brings, so the crystal may be unstable against one.", "The hull is built from a list of measured and predicted phases of these elements, in the same method. Most of those were relaxed by a learned potential and then loosely by DFT, which in a few left the potential's cell as it was.", "The states at the Fermi level are averaged over about 0.1 eV.", "A label such as Ca1 counts that element's sites, in the structure's order.", "The formation energy is relative to fcc Ca, hcp Mg and hcp Zn.", "Our list of phases has no other structure of this formula, so none was compared."], "values": {"formation_energy_eV_per_atom": -0.2, "energy_above_hull_meV_per_atom": 21, "cohesive_energy_eV_per_atom": 2.0, "band_gap_eV": 0.0, "states_at_fermi_level_per_eV_per_atom": 0.63, "unenhanced_sommerfeld_coefficient_mJ_per_K2_per_mol_of_atoms": 1.5, "density_g_per_cm3": 3.14, "volume_Å3_per_atom": 25.71, "magnetic_order": "none", "dimensions_of_bonding": 3, "is_polar": false, "nearest_neighbours_Å": {"Ca–Zn": 3.14, "Ca–Mg": 3.46}, "neighbours": {"Ca1": "8 Zn at 3.17 Å and 6 Ca at 3.66 Å", "Ca2": "8 Zn at 3.18 Å and 6 Ca (1 at 3.62 and 5 at 3.66 Å)", "Ca3": "4 Zn at 3.14 Å, 4 Mg at 3.46 Å and 5 Ca (1 at 3.62 and 4 at 3.66 Å)", "Mg": "8 Ca at 3.46 Å and 4 Mg at 3.66 Å", "Zn1": "8 Ca (4 at 3.17 and 4 at 3.18 Å)", "Zn2": "8 Ca (4 at 3.14 and 4 at 3.18 Å) [cube]"}, "shortest_distances_of_other_pairs_Å": {"Zn–Zn": 3.64}, "lowest_mixture_of_other_formulas": [{"formula": "CaZn", "space_group": "Pnma", "share_of_atoms": 0.65, "formation_energy_eV_per_atom": -0.252, "structure_is_by_analogy": true}, {"formula": "Ca5Zn3", "space_group": "I4/mcm", "share_of_atoms": 0.2, "formation_energy_eV_per_atom": -0.191, "structure_is_from": "the Materials Project"}, {"formula": "CaMg2", "space_group": "P6_3/mmc", "share_of_atoms": 0.15, "formation_energy_eV_per_atom": -0.131, "structure_is_from": "the Materials Project"}], "energy_above_that_mixture_meV_per_atom": 21}, "structure": {"cell": {"a": 3.664, "c": 19.147}, "sites": [["Ca", "1a", 0, 0, 0], ["Ca", "2g", 0, 0, 0.191], ["Ca", "2g", 0, 0, 0.38], ["Mg", "1d", 0.5, 0.5, 0.5], ["Zn", "2h", 0.5, 0.5, 0.095], ["Zn", "2h", 0.5, 0.5, 0.2874]], "relaxed_in": "r²SCAN", "before_relaxation": {"source": "a calculated one from the Alexandria database", "space_group": "P4/mmm", "cell": {"a": 3.683, "c": 19.187}, "sites": [["Ca", "1a", 0, 0, 0], ["Ca", "2g", 0, 0, 0.1916], ["Ca", "2g", 0, 0, 0.3821], ["Mg", "1d", 0.5, 0.5, 0.5], ["Zn", "2h", 0.5, 0.5, 0.0959], ["Zn", "2h", 0.5, 0.5, 0.2893]]}}, "notes_on_the_results": {"notes": ["The relaxed crystal is itself among the listed phases, one from Alexandria.", "No lower state came from starting with parallel spins."]}, "run_times": {"relaxation_and_ground_state": ["The learned potential PET-MAD, first guess at the structure, which DFT may not use (10 atoms): 13 s on 4 vCPUs (AMD EPYC).", "r²SCAN single point, 5 runs (10 atoms): from 7 s (128 k-points, light settings) to 24 s (36 k-points, spin-polarised) on 4 vCPUs (AMD EPYC), summing to 85 s.", "r²SCAN relaxation (10 atoms, 144 k-points, 4 steps): 9 s on 16 vCPUs (AMD EPYC).", "r²SCAN single point with band energies (10 atoms, 162 k-points, bands at 100 k-points): 11 s on 16 vCPUs (AMD EPYC).", "Together these used 12 vCPU-minutes."]}}